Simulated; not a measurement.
{"formula": "KZnSb", "space_group": "P6_3/mmc", "property": "surface energy and band edges", "of": {"face": "(0 0 0 1)", "termination": "half a plane of K, with ZnSb at 2.59 Å beneath it as cut"}, "method": {"name": "r²SCAN+rVV10 on a slab, with HSE06 for the band edges that are marked so", "program": "dft", "known_error": "In our tests on ten faces, ionisation energies were on average 0.4 eV off in HSE06 and 0.8 in r²SCAN, and up to 1.1 and 1.7 too low (MgO), and seven faces' affinities 0.3 and 0.4 eV off on average, and up to 0.9 and 1.2; the surface energy is untested."}, "notes": ["The band edges are the crystal's own, and leave out the face's states in the gap.", "The cut leaves half of one plane on each side, and a face that ends in a whole plane can have very different values.", "The slab is bare and stoichiometric. A learned potential (PET-OMat) chose its cut and starting positions, from which r²SCAN+rVV10 relaxed it, with its middle held. A reconstruction may have been missed.", "The remaining notes are on the crystal's structure and ground state.", "Without spin–orbit coupling, a narrow gap in r²SCAN+rVV10 of a compound of Sb, Te, Hg or Tl can be too wide as well as too narrow.", "With spin–orbit coupling a gap in r²SCAN+rVV10 is usually too narrow, so it needn't be nearer the real one than the gap without."], "caution": "Some of these results are doubtful; see the notes after them.", "structure": {"cell": {"a": 4.507, "c": 10.37}, "sites": [["K", "2a", 0, 0, 0], ["Zn", "2c", "1/3", "2/3", 0.25], ["Sb", "2d", "1/3", "2/3", 0.75]], "relaxed_in": "r²SCAN+rVV10", "starting_structure": "a measured one from the Crystallography Open Database", "slab": {"atoms": 24, "thickness_A": 20.7, "surface_cell": {"a": 4.51, "b": 7.81, "gamma": 90.0}}}, "values": {"surface_energy_J_per_m2": 0.49, "ionisation_energy_eV": 1.46, "electron_affinity_eV": 0.38, "ionisation_energy_hse06_eV": 1.63, "electron_affinity_hse06_eV": 0.21, "gap_at_face_eV": 0.75, "empty_surface_states_below_conduction_bottom_eV": 0.33, "tensile_surface_stress_averaged_over_directions_N_per_m": -0.2, "outer_atoms_move_out_from_slab_middle_A": {"K": -0.35}}, "ground_state": {"method": "r²SCAN+rVV10", "program": "dft", "energy_above_hull_meV_per_atom": 0, "magnetic_order": "none"}, "notes_on_the_results": {"notes": ["The ionisation energy lies outside the usual range, so it may be wrong.", "The lowest of the face's empty states lies only 0.71 eV under the vacuum level, and so may reach well outside the face.", "The cut breaks 17.1 K–Sb (3.67 Å) bonds per nm², besides 17.1 K–Zn (3.67 Å) and 11.4 K–K (4.51 Å) contacts, for the two new faces together.", "The values leave out spin–orbit coupling, which takes the crystal's gap from 1.08 to 0.89 eV, and can move both band edges."]}, "run_times": {"this_property": ["The learned potential PET-OMat, first guess at the structure, which DFT may not use (6 atoms): 12 s on 4 vCPUs (Intel Xeon).", "The learned potential PET-OMat, screening and relaxations of candidate slabs, 3 runs (at most 128 atoms): from 25 s (1 face) to 3.9 min (13 faces) on 16 vCPUs (AMD EPYC), summing to 5.5 min.", "r²SCAN+rVV10 relaxation in a fixed cell, 7 runs (cell with vacuum): from 9 s (24 atoms, 15 k-points, 4 steps) to 54 s (42 atoms, 6 k-points, 6 steps) on 16 vCPUs, summing to 2.8 min.", "r²SCAN+rVV10 single point, 6 runs (cell with vacuum): from 10 s (24 atoms, 21 k-points) to 55 s (60 atoms, 6 k-points) on 16 vCPUs, summing to 2.4 min.", "r²SCAN+rVV10 single point, 6 runs: from 9 s (6 atoms, 90 k-points) to 52 s (24 atoms, 8 k-points, cell with vacuum) on 4 vCPUs (Intel Xeon), summing to 2.6 min.", "r²SCAN+rVV10 single point with band energies, 3 runs (cell with vacuum): from 32 s (36 atoms, 21 k-points, bands at 18 k-points) to 75 s (24 atoms, 28 k-points, bands at 22 k-points) on 16 vCPUs, summing to 2.6 min.", "r²SCAN+rVV10 single point with band energies, 2 runs (6 atoms, bands at 1 k-point): 6 s (50 k-points) and 7 s (108 k-points) on 4 vCPUs (Intel Xeon).", "HSE06 single point with band energies (6 atoms, 108 k-points, bands at 1 k-point): 12 s on 16 vCPUs (AMD EPYC).", "HSE06 single point, 3 runs (cell with vacuum): from 40 s (24 atoms, 8 k-points) to 45 s (42 atoms, 2 k-points) on 16 vCPUs, summing to 2.1 min.", "r²SCAN+rVV10 single point (12 atoms, 112 k-points): 8 s on 4 vCPUs (AMD EPYC 9R45).", "Together these used 4.4 vCPU-hours.", "These runs were for 4 cuts of its faces together."]}}